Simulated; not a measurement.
{"formula": "Rb2GdYS4", "space_group": "P-3m1", "property": "refractive index and optical absorption", "method": {"name": "r²SCAN+rVV10 by independent particles, moved to HSE06's gap, without excitons, local fields, phonons or spin–orbit coupling", "program": "dft", "known_error": "We have no test on magnets, and in our tests on 54 other crystals with direct gaps over 1.2 eV, it missed the refractive index measured below the gap by 3% on average."}, "notes": ["In a magnet one shift for all transitions is crude, and those within an ion's own shell, which colour many such crystals, are missing. r²SCAN+rVV10 misplaces the f levels of Gd, so the transitions from or to them are unreliable.", "The onsets share the error of HSE06's gap. In our tests on 150 semiconductors to which it gave 1 to 4 eV, HSE06 missed the measured gap by 0.3 eV on average, and was up to about 1 eV too narrow in ionic ones.", "The remaining notes are on the crystal's structure and ground state.", "The gap in r²SCAN+rVV10 is typically 20 to 30% too narrow, by our tests.", "r²SCAN+rVV10 can choose the wrong magnetic order, or give one to a crystal that really has none."], "caution": "Some of these results are doubtful; see the notes after them.", "structure": {"cell": {"a": 4.063, "c": 15.239}, "sites": [["Rb", "2d", "1/3", "2/3", 0.2509], ["Gd", "1a", 0, 0, 0], ["Y", "1b", 0, 0, 0.5], ["S", "2d", "1/3", "2/3", 0.5965], ["S", "2d", "1/3", "2/3", 0.9016]], "relaxed_in": "r²SCAN+rVV10", "starting_structure": "a calculated one from the Open Quantum Materials Database"}, "values": {"refractive_index_at_long_wavelengths": 2.16, "electronic_permittivity": 4.65, "refractive_index_at_589_nm": 2.26, "refractive_index_at_589_nm_by_polarisation": {"across c": 2.29, "along c": 2.19}, "birefringence_at_long_wavelengths": 0.085, "birefringence_at_589_nm": 0.108, "abbe_number": 15, "onset_of_direct_absorption_at_1_per_μm_eV": 3.71, "onset_above_band_gap_eV": 0.43, "onset_of_direct_absorption_at_10_per_μm_eV": 3.92, "direct_absorption_at_589_nm_per_μm": 0, "efficiency_of_an_ideal_solar_cell_0.5_μm_thick_by_direct_absorption_percent": 0.9}, "ground_state": {"method": "r²SCAN+rVV10", "program": "dft", "energy_above_hull_meV_per_atom": 1, "magnetic_order": "antiferromagnetic"}, "notes_on_the_results": {"notes": ["Every transition is moved up by 0.60 eV, which makes the least direct gap 3.28 eV, as in HSE06. That is also its band gap.", "The transition across r²SCAN+rVV10's least direct gap is weak: its Kane energy 2|p|²/m is 0.14 eV, as a mean over polarisations (0.21 across c and 0.01 along c). That is summed over the 2 transitions within about 0.03 eV of the lowest. The first transition at that point whose mean Kane energy is 1 eV or more lies 0.57 eV higher.", "Direct absorption that is under 1 per μm, but can still matter in a thick piece, begins at the least direct gap of 3.28 eV.", "Some polarisation reaches 1 per μm at 3.48 eV, and at 3.84 eV all of them do, a spread of 0.37 eV. By axis, it is first reached at 3.67 eV across c and 3.83 eV along c.", "Up to 10 eV, the mean ε₂, smoothed by 0.1 eV, has peaks of 6.0 at 4.6 eV and 7.3 at 7.1 eV.", "The order of its spins splits polarisations that the given structure makes alike, so the spread of the onsets is unsure, and the birefringence may owe something to that order."]}, "run_times": {"this_property": ["HSE06 single point with band energies (16 atoms, 18 k-points, bands at 5 k-points, spin-polarised): 45 s on 16 vCPUs (AMD EPYC).", "r²SCAN+rVV10 single point with independent-particle optics (16 atoms, 150 k-points, 183 bands, k·p interpolation between the k-points, spin-polarised): 95 s on 16 vCPUs (AMD EPYC).", "r²SCAN+rVV10 single point with independent-particle optics (16 atoms, 150 k-points, 1 k-point for the optics, 68 empty bands, spin-polarised): 31 s on 16 vCPUs (AMD EPYC).", "Together these used 46 vCPU-minutes."]}}